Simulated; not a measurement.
{"formula": "CaRh3C", "space_group": "Pm-3m", "property": "optical response and colour of a metal", "method": {"name": "r²SCAN", "program": "dft", "known_error": "In our tests on 21 metals, its reflectance near 633 nm missed the measured one by 4 percentage points in the median, but by 19 to 28 in copper, TiN and AuAl₂, and in an earlier test by 38 in VN."}, "notes": ["The spectrum is that of independent particles, without local fields or spin–orbit coupling. The free electrons' damping isn't calculated, but taken as 0.1 eV. The transitions between bands are smeared by 0.1 eV, and their lifetimes, which would smooth peaks and dips, are left out.", "A reflectance is a flat surface's at normal incidence, and the colour is that of its mirror reflection in daylight. They and ε are means over polarisations. The film is free-standing and has that mean ε, and the sunlight is AM1.5G. The sphere is far smaller than the wavelength, and a value for a range is a mean over photon energy.", "These are the figures of the magnetic order that is given, and can change much with that order. The plasma energy and colour can be far off if the moments are false.", "The lowest plasmon is taken as the first energy at which ε₁ rises through zero with an ε₂ under 2, or under 5 if that zero is sharp. The strongest peak of energy loss can lie far higher. Over 8 eV ε₁ often grazes zero, so the plasmon can be many eV wide, and another zero could have counted. Its energy hasn't been tested against measurement."], "caution": "The crystal's structure or ground state is in some doubt; see the notes after the results.", "values": {"unscreened_plasma_energy_of_free_electrons_eV": 4.28, "lowest_plasmon_eV": 11.86, "interband_onset_eV": null, "reflectance_percent": {"450 nm": 53, "550 nm": 62, "633 nm": 57, "650 nm": 56}, "permittivity_at_633_nm": {"ε1": 4.5, "ε2": 28}, "interband_ε2": {"0.5 eV": 16, "0.75 eV": 11, "1 eV": 17, "1.25 eV": 24, "1.5 eV": 29, "2 eV": 28, "3 eV": 14, "5 eV": 5.8}, "colour_CIELAB": {"L*": 82, "a*": -4, "b*": 6, "C*": 7}, "sunlight_absorbed_by_an_opaque_piece_percent": 44, "daylight_through_a_10_nm_film_percent": 17, "absorption_of_a_small_sphere_in_water_um2_per_um3": {"400 to 700 nm": 14, "700 to 1350 nm": 3.9}, "mean_interband_ε2_from_800_to_2500_nm": 19}, "structure": {"cell": {"a": 4.133}, "sites": [["Ca", "1a", 0, 0, 0], ["Rh", "3c", 0, 0.5, 0.5], ["C", "1b", 0.5, 0.5, 0.5]], "relaxed_in": "r²SCAN", "starting_structure": "a calculated one, made by putting other elements into a structure from the Materials Project or the Crystallography Open Database and relaxing it with the learned potential PET-OMat"}, "ground_state": {"method": "r²SCAN", "program": "dft", "energy_above_hull_meV_per_atom": 0, "magnetic_order": "ferromagnetic", "kind_of_order_is_decided_in_this_method": false}, "notes_on_the_results": {"notes": ["The mean ε₁ first rises through zero at 0.80 eV, but with an ε₂ of 14 that is too damped to count as a plasmon. The lowest zero that is sharp, or has little loss, is the plasmon at 11.86 eV.", "Up to 8 eV, the mean ε₂ of the transitions between bands has local peaks of 30 at 1.6 eV, 7.9 at 5.8 eV and 5.8 at 7.5 eV. It is already over 1 at 0.3 eV, the lowest energy that is looked at, so no onset is given. A clear window, in which it stays under 1 just above the plasmon, is looked for only where the plasmon lies under 5 eV.", "Between 0.5 and 5 eV, a small sphere of it in water absorbs with its most prominent peak at 4.60 eV, where its cross-section for each volume is 86 μm² per μm³ and ε is −1.7 + 5.1i. The sphere's plasmon needs ε₁ near −3.5 and a small ε₂.", "The remaining notes are on the crystal's structure and ground state.", "The magnetic order is undecided, since the lowest states are too close to rank with confidence. DFT often gives a metal weak moments that the real one lacks, so this one's may not be real."]}, "run_times": {"this_property": ["r²SCAN single point with independent-particle optics (5 atoms, 1,372 k-points, 76 bands, k·p interpolation between the k-points, spin-polarised): 59 s on 4 vCPUs (AMD EPYC)."]}}